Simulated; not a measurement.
{"formula": "C2H6N4NaO4P", "space_group": "C2/c", "property": "Bader charges", "method": {"name": "r²SCAN+rVV10, with Bader's analysis of the density", "program": "our DFT code", "known_error": "In our tests on over 100 crystals, our DFT code's and VASP's mean charges of an element differed by 0.01 e in the median, and by about 0.3 e at most, in perchlorates, where our DFT code's match a calculation with all the electrons."}, "notes": ["Sites are numbered by element in the order of the structure's list, and are given only where an element's atoms differ by 0.05 e or more.", "A Bader charge is not an oxidation state: in a salt it's usually smaller, and in an alloy it also counts how the atoms share the space.", "Our own script averages the atoms' charges, and gives any maximum of the density on a bond between two like atoms of a non-metal or metalloid to those atoms.", "The remaining notes are on the crystal's structure and ground state.", "The gap in r²SCAN+rVV10 is typically 20 to 30% too narrow, by our tests."], "values": {"mean_charges_e": {"Na": 0.89, "C": 2.0, "P": 3.76, "O": -1.43, "N": -1.46, "H": 0.48}, "charges_of_unlike_sites_e": {"O1": -1.55, "O2": -1.31, "N1": -1.32, "N2": -1.59}, "mean_basin_volumes_Å3": {"Na": 8.0, "C": 4.2, "P": 3.2, "O": 17.2, "N": 15.7, "H": 3.1}}, "structure": {"cell": {"a": 8.87, "b": 11.625, "c": 6.766, "beta": 103.74}, "sites": [["Na", "4a", 0, 0, 0], ["C", "8f", 0.2068, 0.403, 0.1336], ["P", "4e", 0, 0.2545, 0.25], ["O", "8f", 0.0204, 0.1937, 0.4485], ["O", "8f", 0.1949, 0.0183, 0.816], ["N", "8f", 0.1457, 0.3758, 0.9388], ["N", "8f", 0.1562, 0.3427, 0.2796], ["H", "8f", 0.0852, 0.3012, 0.9098], ["H", "8f", 0.1931, 0.4138, 0.8329], ["H", "8f", 0.2187, 0.3598, 0.4227]], "relaxed_in": "r²SCAN+rVV10", "starting_structure": "a calculated one from the Materials Project"}, "ground_state": {"method": "r²SCAN+rVV10", "program": "our DFT code", "energy_above_hull_meV_per_atom": 38, "magnetic_order": "none"}, "run_times": {"this_property": ["Our DFT code, r²SCAN+rVV10 single point with Bader charges (36 atoms, 135 k-points): 21 s on 16 vCPUs (AMD EPYC)."]}}